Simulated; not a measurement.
{"formula": "Ni0.746Pt0.254", "space_group": "Fm-3m", "property": "random alloy", "of": {"alloy": "Ni1-xPtx", "x": 0.254}, "method": {"name": "r²SCAN on a special quasirandom cell of 63 atoms, at 0 K and without the entropy of mixing", "program": "The DFT code, and icet 4.0 for the arrangement", "known_error": "In our tests on eight alloys of two metals, the mixing energy missed the measured or fitted one by 17 meV per atom on average, and by 48 in Cu–Au."}, "notes": ["The cell's spins were started in the ferromagnetic order that was found for Ni. No other start was tried, so a lower state may exist, and a real alloy's spins may be disordered. The mixing energy is taken from each end member's own lowest state, which for Pt has no moments.", "In our tests on metals, r²SCAN made strong magnets' moments 14% too large on average, and gave moments to many that have no magnetic order, which can also shift a mixing energy.", "Spin–orbit coupling is left out, though it is strong on Pt, and can change or remove the moments, and with them the order and any gap.", "The distances are means over each shared site's 12 nearest atoms.", "The formation energy is relative to ferromagnetic fcc Ni and fcc Pt.", "Our list of phases has no other structure of this formula, so none was compared."], "structure": {"cell": {"a": 3.63}, "sites": [[{"Ni": 0.746, "Pt": 0.254}, "4a", 0, 0, 0]], "relaxed_in": "r²SCAN", "starting_structure": "one between the relaxed Ni and Pt, both begun in the structure of Ni, which is a measured one from the Crystallography Open Database"}, "values": {"mixing_energy_meV_per_atom": -49.5, "interaction_parameter_eV_per_shared_site": -0.261, "formation_energy_eV_per_atom": -0.049, "net_spin_moment_μB_per_atom": 0.67, "mean_sizes_of_spin_moments_in_atomic_spheres_μB": {"Ni": 0.87, "Pt": 0.32}, "density_g_per_cm3": 12.96, "volume_Å3_per_atom": 11.96, "volume_above_vegards_law_percent": 2.9, "mean_nearest_neighbour_distances_Å": {"Ni–Ni": 2.54, "Ni–Pt": 2.58, "Pt–Pt": 2.68}}, "ground_state": {"method": "r²SCAN", "program": "dft", "energy_above_hull_meV_per_atom": 41}, "notes_on_the_results": {"notes": ["Among measured and predicted phases the hull is of Ni3Pt (Pm-3m) and NiPt (P4/mmm), and lies 90 meV per atom below the end members in this structure, from which the mixing energy is taken.", "The mixing energy takes the end members on their usual meshes, and would be −49.6 meV per atom with them on the cell's own k-points. In our tests on small cells of metals, the k-points left errors of up to 4 meV per atom in the mixing energy.", "The structure is the supercell's average, in Ni's symmetry, and the atoms lie up to 0.16 Å from its sites. A learned potential took the relaxation's first steps, and DFT finished it."]}, "run_times": {"this_property": ["r²SCAN single point, 19 runs: from 1 s (1 atom, 9×9×9 k-mesh, spin-polarised) to 2.2 min (1 atom, 9,450 k-points, spin-polarised) on 4 vCPUs, summing to 4.0 min.", "r²SCAN single point (63 atoms, 150 k-points, spin-polarised): 6.7 h on 32 vCPUs (AMD EPYC).", "r²SCAN relaxation, 5 runs: from 5 s (1 atom, 18×18×18 k-mesh, 5 steps) to 24 s (2 atoms, 4,000 k-points, spin-polarised, 5 steps) on 4 vCPUs, summing to 67 s.", "r²SCAN relaxation, 2 runs (spin-polarised, 5 steps): 27 s (2 atoms, 10,976 k-points) and 7.7 h (63 atoms, 4×4×4 k-mesh) on 16 vCPUs.", "r²SCAN single point with band energies, 2 runs (1 atom): 2 s (14×14×14 k-mesh, bands at 376 k-points) and 10 s (27×27×27 k-mesh, bands at 572 k-points, spin-polarised) on 4 vCPUs (Intel Xeon).", "The learned potential PET-MAD, first guess at the structure, which DFT may not use (1 atom): 11 s on 4 vCPUs (Intel Xeon).", "The learned potential PET-OMat, relaxations of the shaken end members, with the choice of their supercell (63 atoms): 40 s on 4 vCPUs (Intel Xeon).", "icet and the learned potential PET-OMat, search for a special quasirandom structure, and its relaxation to start DFT from (63 atoms): 40 s on 4 vCPUs (Intel Xeon).", "Together these used 339 vCPU-hours.", "Its runs, timed or not, include those on its pure end members."]}}